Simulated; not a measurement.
{"formula": "MnFeTe4", "space_group": "P2/m", "property": "Bader charges", "method": {"name": "r²SCAN+rVV10, with Bader's analysis of the density", "program": "our DFT code", "known_error": "In our tests on over 100 crystals, our DFT code's and VASP's mean charges of an element differed by 0.01 e in the median, and by about 0.3 e at most, in perchlorates, where our DFT code's match a calculation with all the electrons."}, "notes": ["Sites are numbered by element in the order of the structure's list, and are given only where an element's atoms differ by 0.05 e or more.", "A Bader charge is not an oxidation state: in a salt it's usually smaller, and in an alloy it also counts how the atoms share the space.", "Our own script averages the atoms' charges, and gives any maximum of the density on a bond between two like atoms of a non-metal or metalloid to those atoms.", "Electrons between the atoms, as in an electride, count as an atom's unless the density has a maximum there.", "The values leave out spin–orbit coupling.", "The remaining notes are on the crystal's structure and ground state.", "r²SCAN+rVV10 can give a metal moments that are too large, or that the real one lacks, and can choose the wrong order."], "structure": {"cell": {"a": 5.813, "b": 3.948, "c": 6.649, "beta": 89.67}, "sites": [["Mn", "1a", 0, 0, 0], ["Fe", "1f", 0, 0.5, 0.5], ["Te", "2m", 0.2464, 0, 0.342], ["Te", "2n", 0.2582, 0.5, 0.8301]], "relaxed_in": "r²SCAN+rVV10", "starting_structure": "a calculated one from the Alexandria database"}, "values": {"mean_charges_e": {"Mn": 0.85, "Fe": 0.56, "Te": -0.35}, "charges_of_unlike_sites_e": {"Te1": -0.32, "Te2": -0.39}, "mean_basin_volumes_Å3": {"Mn": 12.4, "Fe": 12.4, "Te": 31.9}}, "ground_state": {"method": "r²SCAN+rVV10", "program": "our DFT code", "energy_above_hull_meV_per_atom": 48, "magnetic_order": "ferromagnetic"}, "run_times": {"this_property": ["Our DFT code, r²SCAN+rVV10 single point with Bader charges (6 atoms, 588 k-points, spin-polarised): 63 s on 16 vCPUs (Intel Xeon)."]}}